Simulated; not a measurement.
{"formula": "GeSiS4", "space_group": "I-4", "property": "point defect", "of": {"defect": "Ge vacancy"}, "method": {"name": "HSE06 supercell at one k-point, with the atoms held where r²SCAN left them after a search in PBEsol, and corrected for its size", "program": "VASP 6.6.1, with our DFT code for the band gap and the permittivities, and pydefect 0.10.1 for the correction", "known_error": "This sort of defect wasn't checked systematically, but donors' levels deeper than 0.1 eV were 0.3 eV from measured ones on average, and anion vacancies' 0.5 eV."}, "notes": ["Charges from +2 to −4 were calculated, in a supercell of 48 atoms whose images lie 11.2 Å apart. There, at one mean-value k-point, away from Γ, VASP relaxed 44 defect structures with PBEsol, and then, with r²SCAN, the best at each charge that the defect held. A relaxation stops, often at its first step in the second functional, once it is predicted to gain under 4 meV more in the first or 8 meV in the second, and that gain is counted. One that runs out of steps may have up to 50 meV left. The size correction (after Kumagai and Oba) uses a static permittivity of 7.2 to 8.6 by axis.", "At a charge of −2 or above, the vacancy's holes can bond the anions around it in many ways. So further starting structures brought those anions together, or moved one towards the empty site. The most promising new structures, if any, were also relaxed in r²SCAN, and count where it finds them clearly lower. A still lower one isn't ruled out.", "The remaining notes are on the crystal's structure and ground state.", "The gap in r²SCAN is typically 20 to 30% too narrow, by our tests."], "caution": "Some of these results are doubtful; see the notes after them.", "structure": {"cell": {"a": 5.616, "c": 8.853}, "sites": [["Ge", "2a", 0, 0, 0], ["Si", "2c", 0, 0.5, 0.25], ["S", "8g", 0.223, 0.2591, 0.1288]], "relaxed_in": "r²SCAN", "starting_structure": "a calculated one from the Alexandria database"}, "values": {"host_band_gap_eV": 3.58, "stable_charges": [2, 0, -2], "transition_levels": [{"charges": "+2/0", "above_valence_band_eV": 0.99, "below_conduction_band_eV": 2.59}, {"charges": "0/-2", "above_valence_band_eV": 2.63, "below_conduction_band_eV": 0.95}]}, "ground_state": {"method": "r²SCAN", "program": "our DFT code", "energy_above_hull_meV_per_atom": 9, "magnetic_order": "none"}, "notes_on_the_results": {"notes": ["VASP then ran HSE06 on eight of the defect's structures and on the perfect cell, with the atoms held. Those are the states that were stable in r²SCAN or might become so, and the hybrid hasn't tested any other charge. The valence-band top is the perfect cell's highest level, moved by r²SCAN's step from its k-point to the true top, and the gap of 3.6 eV is HSE06's by our DFT code.", "As the Fermi level rises through the gap, the defect's charge goes from +2 to 0, then −2. (+2/0) lies 0.99 eV above the valence-band top and 2.59 eV below the conduction-band bottom. It takes more than one electron at once (negative U), and there the charge +1 lies 0.14 eV higher. (0/−2) lies 2.63 eV above the valence-band top and 0.95 eV below the conduction-band bottom. It takes more than one electron at once (negative U), and there the charge −1 lies 0.14 eV higher.", "Counting from the valence-band top, the study from r²SCAN's energies, in the same gap, has (+2/0) at 1.03 eV; (0/−2) at 2.51 eV.", "At a charge of −2, its 4 nearest S (at first 2.23 Å away) move by up to 0.2 Å outwards and 0.7 Å inwards, and two S have formed a bond of 2.09 Å. At a charge of 0, its 4 nearest S (at first 2.23 Å away) move about 0.4 Å inwards, and 4 atoms have between them formed 2 S–S bonds of 2.11 Å. At a charge of +2, one S atom nearby moves 2.3 Å, into the empty site, and then has 3 S at 2.09 Å.", "At a charge of +2 it has in effect become S on Ge's site beside a vacancy of S. No barrier to that change was calculated, so a plain vacancy may persist, with other levels. Only the nearest neighbours are listed, so longer bonds may be left out.", "HSE06 often makes so wide a gap too narrow, by a few tenths of an eV or, in the widest, by over 2 eV, so levels may lie further from one edge or both than is given, and one just inside the true gap may be missed."]}, "run_times": {"this_property": ["Our DFT code, r²SCAN single point (6 atoms, 4×4×4 k-mesh): 13 s on 4 vCPUs (AMD EPYC 7571).", "Our DFT code, HSE06 single point with band energies (6 atoms, 4×4×4 k-mesh, bands at 2 k-points): 17 s on 16 vCPUs (AMD EPYC).", "Our DFT code, r²SCAN single point with band energies (6 atoms, 5×5×5 k-mesh, bands at 4 k-points): 7 s on 4 vCPUs (AMD EPYC).", "Our DFT code, r²SCAN DFPT Γ-point phonons, permittivity and Born charges with their ground state (6 atoms, 4×4×4 k-mesh, further k-points of its own for the field's response): 29 s on 4 vCPUs (Intel Xeon Platinum 8488C).", "pydefect, finite-size charge corrections, 53 runs: 1 to 3 s each on 4 vCPUs, summing to 1.8 min.", "Its runs, timed or not, include those on the perfect crystal, and the semilocal search for the defect's structures."]}}